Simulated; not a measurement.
{"formula": "Ti5Si3", "space_group": "P6_3/mcm", "property": "a structure, formation energy and energy above competing phases from up to four learned potentials", "method": {"name": "a look by learned potentials, starting from the crystal as relaxed in r²SCAN", "program": "UPET 0.3.1; MACE 0.3.16; ASE 3.30", "run_in": "the learned potential PET-MAD", "as_run": ["Learned potentials relaxed the crystal again, with its symmetry kept, so the structure and all values here come from their relaxations and not from DFT's. They give no moments and no gap. This is PET-MAD's structure."], "in_general": "Up to four learned potentials, and not DFT, relax the crystal, its elements and its likeliest competing phases: PET-MAD 1.6 and PET-OMATPES, which learned r²SCAN, and PET-OMat and MACE-MPA-0, which learned PBE. The first that suits it gives the values. None has dispersion or tells magnetic orders apart. For nine in ten dense, nonmagnetic crystals, volume was within 1% of r²SCAN's, and energy above competing phases within 25 meV per atom. ASE relaxes each structure, and our own scripts compare their energies. A gas is taken as a solid, with a fixed correction to r²SCAN's gas in the potentials that learned that functional."}, "notes": ["potential | learned from | space group | volume (Å³ per atom) | formation energy (eV per atom) | height above the lowest mixture (meV per atom)", "Fixed settings of the potentials' relaxations of a crystal and its competing phases, unless a run says otherwise: BFGS moves the atoms and the cell together, in steps of up to 0.15 Å, until the forces are under 0.003 eV/Å or ten energies in a row lie within 0.04 meV per atom. It stops after 300 steps, or fewer in a cell of over 20 atoms, and has then settled only if its energy moved by under 2 meV per atom in the last fifth of those steps."], "values": {"volume_in_a_learned_potential_at_its_own_relaxed_structure_in_Å³_per_atom": 15.39, "formation_energy_in_a_learned_potential_at_its_own_relaxed_structures_in_eV_per_atom": -0.814, "energy_above_competing_phases_in_a_learned_potential_at_its_own_relaxed_structures_in_meV_per_atom": -31}, "structure": {"cell": {"a": 7.445, "c": 5.112}, "sites": [["Ti", "4d", "1/3", "2/3", 0], ["Ti", "6g", 0.2506, 0, 0.25], ["Si", "6g", 0.6081, 0, 0.25]], "relaxed_in": "r²SCAN", "starting_structure": "a measured one from the Crystallography Open Database"}, "notes_on_the_results": {"notes": ["Learned potentials relaxed the crystal again, with its symmetry kept, so the structure and all values here come from their relaxations and not from DFT's. They give no moments and no gap. This is PET-MAD's structure.", "Relaxed Ti₅Si₃: space group P6_3/mcm, 16 atoms in the primitive cell, 15.39 Å³ per atom, 4.36 g/cm³", "{\"group\": \"P6_3/mcm\", \"cell\": {\"a\": 7.44, \"c\": 5.137}, \"sites\": [[\"Ti\", \"4d\", \"1/3\", \"2/3\", 0], [\"Ti\", \"6g\", 0.249, 0, 0.25], [\"Si\", \"6g\", 0.6072, 0, 0.25]]}", "Neighbours: Ti1 has 8 Ti (2 at 2.57 and 6 at 3.12 Å) and 6 Si at 2.63 Å. Ti2 has 5 Si (2 at 2.56, 1 at 2.67 and 2 at 2.78 Å) and 10 Ti (4 at 3.12, 4 at 3.17 and 2 at 3.21 Å). Si has 9 Ti at 2.56 to 2.78 Å. The shortest Si–Si distance is 3.02 Å.", "PET-MAD | r²SCAN | P6_3/mcm | 15.39 | −0.814 | −31", "PET-OMATPES | r²SCAN | P6_3/mcm | 15.33 | −0.800 | −30", "PET-OMat | PBE | P6_3/mcm | 15.48 | −0.774 | −33", "MACE-MPA-0 | PBE | P6_3/mcm | 15.49 | −0.784 | −47", "Each potential's energies are on its own scale. It relaxed the elements too, and the listed phases that were likeliest to compete: 3 compounds of other formulas. In PET-MAD the energy above these competing phases is −31 meV per atom, which is the height above the mixture.", "In each potential, the lowest mixture is 62% Ti₃Si₂ (structure by analogy, space group P4/mbm) and 38% Ti₂Si (structure by analogy, space group I4/mcm), by atoms.", "Relaxing the crystal took 9 steps in PET-MAD, 8 steps in PET-OMATPES (from PET-MAD's result), 9 steps in PET-OMat and 11 steps in MACE-MPA-0."]}, "run_times": {"this_calculation": ["The learned potentials MACE-MPA-0, PET-MAD, PET-OMat and PET-OMATPES, relaxation in each, 8 runs: from 19 s (16 atoms) to 43 s (36 atoms) on 4 vCPUs (AMD EPYC), summing to 4.0 min."]}}